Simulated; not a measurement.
{"formula": "CdI2", "space_group": "P3m1", "property": "electric field gradients and quadrupole couplings", "method": {"name": "r²SCAN+rVV10", "program": "dft", "known_error": "In our tests on 74 crystals, 83 quadrupole couplings of various elements lay typically 10% from the measured ones, and within 25% four times in five, though small ones can be far off."}, "notes": ["The gradients are for atoms at rest. Vzz is the tensor's principal value of largest size. A coupling is the size of eQVzz/h, for the isotope's tabulated quadrupole moment Q (Stone, IAEA, INDC(NDS)-0833, 2021). A site's number counts its element's sites in the structure's order.", "Spin–orbit coupling is left out, which can move the gradients at and beside I. In our tests it moved some heavy elements' by next to nothing, and Bi's in Bi₂Se₃ by over half.", "The remaining notes are on the crystal's structure and ground state.", "The gap of a halide in r²SCAN+rVV10 is typically 25 to 35% too narrow, by our tests.", "With spin–orbit coupling a gap in r²SCAN+rVV10 is usually too narrow, so it needn't be nearer the real one than the gap without."], "caution": "The crystal's structure or ground state is in some doubt; see the notes after the results.", "structure": {"cell": {"a": 4.246, "c": 34.468}, "sites": [["Cd", "1a", 0, 0, 0], ["Cd", "1a", 0, 0, 0.2001], ["Cd", "1a", 0, 0, 0.6], ["Cd", "1b", "1/3", "2/3", 0.4001], ["Cd", "1b", "1/3", "2/3", 0.8], ["I", "1a", 0, 0, 0.45], ["I", "1a", 0, 0, 0.8499], ["I", "1b", "1/3", "2/3", 0.0499], ["I", "1b", "1/3", "2/3", 0.25], ["I", "1b", "1/3", "2/3", 0.6499], ["I", "1c", "2/3", "1/3", 0.1502], ["I", "1c", "2/3", "1/3", 0.3502], ["I", "1c", "2/3", "1/3", 0.5501], ["I", "1c", "2/3", "1/3", 0.7501], ["I", "1c", "2/3", "1/3", 0.9501]], "relaxed_in": "r²SCAN+rVV10", "starting_structure": "a calculated one from the Materials Project"}, "values": {"sites": {"Cd1": {"Vzz_1e21_V_per_m2": 0.0}, "Cd2": {"Vzz_1e21_V_per_m2": -0.009, "asymmetry": 0.0}, "Cd3": {"Vzz_1e21_V_per_m2": 0.0}, "Cd4": {"Vzz_1e21_V_per_m2": 0.0}, "Cd5": {"Vzz_1e21_V_per_m2": 0.0}, "I1": {"Vzz_1e21_V_per_m2": -4.91, "asymmetry": 0.0, "Vzz_axis": "along c", "isotope": "127I", "quadrupole_coupling_size_MHz": 81.7, "highest_NQR_line_MHz": 24.5}, "I2": {"Vzz_1e21_V_per_m2": -4.91, "asymmetry": 0.0, "Vzz_axis": "along c", "isotope": "127I", "quadrupole_coupling_size_MHz": 81.7, "highest_NQR_line_MHz": 24.5}, "I3": {"Vzz_1e21_V_per_m2": -4.94, "asymmetry": 0.0, "Vzz_axis": "along c", "isotope": "127I", "quadrupole_coupling_size_MHz": 82.3, "highest_NQR_line_MHz": 24.7}, "I4": {"Vzz_1e21_V_per_m2": -4.86, "asymmetry": 0.0, "Vzz_axis": "along c", "isotope": "127I", "quadrupole_coupling_size_MHz": 80.9, "highest_NQR_line_MHz": 24.3}, "I5": {"Vzz_1e21_V_per_m2": -4.91, "asymmetry": 0.0, "Vzz_axis": "along c", "isotope": "127I", "quadrupole_coupling_size_MHz": 81.7, "highest_NQR_line_MHz": 24.5}, "I6": {"Vzz_1e21_V_per_m2": -4.81, "asymmetry": 0.0, "Vzz_axis": "along c", "isotope": "127I", "quadrupole_coupling_size_MHz": 80.0, "highest_NQR_line_MHz": 24.0}, "I7": {"Vzz_1e21_V_per_m2": -5.13, "asymmetry": 0.0, "Vzz_axis": "along c", "isotope": "127I", "quadrupole_coupling_size_MHz": 85.4, "highest_NQR_line_MHz": 25.6}, "I8": {"Vzz_1e21_V_per_m2": -5.13, "asymmetry": 0.0, "Vzz_axis": "along c", "isotope": "127I", "quadrupole_coupling_size_MHz": 85.3, "highest_NQR_line_MHz": 25.6}, "I9": {"Vzz_1e21_V_per_m2": -5.13, "asymmetry": 0.0, "Vzz_axis": "along c", "isotope": "127I", "quadrupole_coupling_size_MHz": 85.3, "highest_NQR_line_MHz": 25.6}, "I10": {"Vzz_1e21_V_per_m2": -5.2, "asymmetry": 0.0, "Vzz_axis": "along c", "isotope": "127I", "quadrupole_coupling_size_MHz": 86.5, "highest_NQR_line_MHz": 25.9}}}, "ground_state": {"method": "r²SCAN+rVV10", "program": "dft", "energy_above_hull_meV_per_atom": 0, "magnetic_order": "none"}, "notes_on_the_results": {"notes": ["By Löwdin's projections, I10's p orbital along the axis of Vzz holds 1.87 electrons, and the two across it 1.84 each on average; I7's p orbital along the axis of Vzz holds 1.87 electrons, and the two across it 1.84 each on average; I8's p orbital along the axis of Vzz holds 1.87 electrons, and the two across it 1.84 each on average. These counts move charge from anions to cations, so they compare only between sites with like neighbours, and to about 0.03 electron. In our tests an imbalance of under 0.2 electron followed the gradient poorly.", "At Cd1, Cd3, Cd4 and Cd5, Vzz is under 0.005 in size, and is counted as zero.", "The remaining notes are on the crystal's structure and ground state.", "The ground state's band edges weren't searched for again with spin–orbit coupling, so its gap with that may be too wide."]}, "run_times": {"this_property": ["r²SCAN+rVV10 single point with electric field gradients (15 atoms, 144 k-points): 11 s on 16 vCPUs (AMD EPYC).", "r²SCAN+rVV10 single point (15 atoms, 144 k-points): 27 s on 16 vCPUs (AMD EPYC).", "Together these used 10 vCPU-minutes."]}}